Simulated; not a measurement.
{"formula": "AgCuHgSiS4", "space_group": "I-4", "property": "point defect", "of": {"defect": "Cu vacancy"}, "method": {"name": "HSE06 supercell at one k-point, with the atoms held where r²SCAN left them after a search in PBEsol, and corrected for its size", "program": "VASP 6.6.1, with our DFT code for the band gap and the permittivities, and pydefect 0.10.1 for the correction", "known_error": "This sort of defect wasn't checked systematically, but donors' levels deeper than 0.1 eV were 0.3 eV from measured ones on average, and anion vacancies' 0.5 eV."}, "notes": ["Charges from +1 to −1 were calculated, in a supercell of 48 atoms whose images lie 10.3 Å apart. There, at one mean-value k-point, away from Γ, VASP relaxed seven defect structures with PBEsol, and then, with r²SCAN, the best at each charge that the defect held. A relaxation stops, often at its first step in the second functional, once it is predicted to gain under 4 meV more in the first or 8 meV in the second, and that gain is counted. One that runs out of steps may have up to 50 meV left. The size correction (after Kumagai and Oba) uses a static permittivity of 10.4 to 15.5 by axis.", "A shallow level's depth isn't the hybrid's own, since the model takes its mass and permittivity from the study in r²SCAN.", "The remaining notes are on the crystal's structure and ground state.", "r²SCAN puts Cu's and Ag's filled d levels too high, so such a compound's gap is typically 0.6 to 1.1 eV too narrow, and can close."], "caution": "Some of these results are doubtful; see the notes after them.", "values": {"host_band_gap_eV": 1.46, "stable_charges": [0, -1], "transition_levels": [{"charges": "0/-1", "above_valence_band_eV": 0.06, "below_conduction_band_eV": 1.4, "kind": "shallow acceptor"}]}, "structure": {"cell": {"a": 5.574, "c": 10.657}, "sites": [["Ag", "2a", 0, 0, 0], ["Cu", "2b", 0, 0, 0.5], ["Hg", "2c", 0, 0.5, 0.25], ["Si", "2d", 0, 0.5, 0.75], ["S", "8g", 0.197, 0.2662, 0.6277]], "relaxed_in": "r²SCAN", "starting_structure": "a calculated one from the Open Quantum Materials Database"}, "ground_state": {"method": "r²SCAN", "program": "our DFT code", "energy_above_hull_meV_per_atom": 7, "magnetic_order": "none"}, "notes_on_the_results": {"notes": ["VASP then ran HSE06 on three of the defect's structures and on the perfect cell, with the atoms held. Those are the states that were stable in r²SCAN or might become so, and the hybrid hasn't tested any other charge. The valence-band top is the perfect cell's highest level, moved by r²SCAN's step from its k-point to the true top, and the gap of 1.5 eV is HSE06's by our DFT code. These values leave out spin–orbit coupling, which narrows the ground state's gap by 0.03 eV.", "As the Fermi level rises through the gap, the defect's charge goes from 0 to −1. (0/−1) is shallow: no deeper state of its hole was found, and a hydrogen-like model with a calculated band mass of 0.84 free-electron masses binds it by roughly 0.062 eV. No positive state was found to be stable in the gap (though the crossing (+1/−1) lies only 0.16 eV inside the valence band).", "Counting from the valence-band top, the study from r²SCAN's energies, in the same gap, has (0/−1) shallow, about 0.062 eV from the valence-band top by a hydrogen-like model.", "At a charge of −1, its 4 nearest S (at first 2.29 Å away) move about 0.05 Å inwards.", "In HSE06 some of the charge is in a band at a charge of 0, so that state is left out.", "These further numbers aren't settled. A state at a charge of 0 isn't counted, since some of the charge is in a band. If it is counted, then by HSE06's own states, at +1, 0 and −1, (0/−1) lies 0.21 eV above the valence-band top. The energy of so spread a hole depends on the cell. At its one k-point, the perfect crystal's highest filled level lies 0.06 eV below the valence-band top, and the hole gains up to 0.13 eV by exchange with itself."]}, "run_times": {"this_property": ["Our DFT code, r²SCAN single point (8 atoms, 4×4×4 k-mesh): 6 s on 4 vCPUs (AMD EPYC).", "Our DFT code, HSE06 single point with band energies (8 atoms, 5×5×5 k-mesh, bands at 2 k-points): 60 s on 16 vCPUs (AMD EPYC).", "Our DFT code, r²SCAN single point with band energies (8 atoms, 128 k-points, bands at 4 k-points): 11 s on 4 vCPUs (AMD EPYC).", "Our DFT code, r²SCAN DFPT Γ-point phonons, permittivity and Born charges with their ground state (8 atoms, 245 k-points, 980-point k-mesh for the density and further k-points of its own for the field's response): 62 s on 16 vCPUs (AMD EPYC).", "pydefect, finite-size charge corrections, 8 runs: 2 to 3 s each on 4 vCPUs, summing to 19 s.", "Its runs, timed or not, include those on the perfect crystal, and the semilocal search for the defect's structures."]}}